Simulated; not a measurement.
{"material": "amorphous Sc₀.₈Er₀.₂O₁.₅ on Si", "family": "amorphous insulators on silicon, germanium and other cubic channels", "design": {"channel": "Si", "host": "Sc", "guest": "Er", "share": 0.2, "nitrogen": 0}, "what": "one periodic stack of amorphous Sc₀.₈Er₀.₂O₁.₅ and Si(001), with two interfaces", "formula": "Er9Sc37O85Si88", "method": "A stack is periodic, with two abrupt interfaces on Si(001), and has no native oxide, interlayer, hydrogen or fixed charge. The insulator has just enough extra anions to take the electrons of the faces' cut bonds. The insulator was melted and quenched between the faces by the learned potential PET-MAD, with every mass set to 25 u, under restraints that keep the channel whole, its back bonds free of anions, the anions apart and the film unpolarised. Then r²SCAN relaxed it for up to about eight steps at one k-point, with the channel's inner planes held, and lined up the two sides by the potentials at their atoms. The insulator's edges are medians over 6 cells of the glass alone, which PET-MAD quenched and r²SCAN relaxed. They are from PBE0 with 1/ε∞ of exact exchange, in one snapshot of PET-MAD's zero-point and 300 K vibrations. The channel's edges are HSE06's at r²SCAN's lattice, with the valence edge raised as spin–orbit coupling raises r²SCAN's. The code is our DFT code, but for the channel's lattice and spin–orbit shift and the glass's ε∞, which are VASP's.", "check_against_measurements": {"summary": "This method failed its check, against internal photoemission from one group on 12 channels and photoemission from seven groups on silicon. Between channels, a change in the insulator's conduction edge over the channel's valence edge was 0.68 eV off (root mean square), where 0.5 was allowed and predicting no change gives 0.70. A change of insulator was 0.69 eV off for electrons, against 0.64, and 0.87 for holes, against 0.92. Without silica, both were about twice as far off as predicting no change. Against internal photoemission, the conduction edges of insulators other than silica lay 0.5 eV too low on silicon, on average, and 0.5 eV too high on germanium. Barriers for holes were 0.7 eV too high on average, and Al₂O₃'s and HfO₂'s on silicon 0.9 to 2.3 eV too high. Nine of the alloy channels weren't compared, SiGe among them. The channel's gap, which the barrier for electrons subtracts, is unchecked, as are the density, the permittivity and the bonds.", "properties": {}}, "known_limit": "Where our DFT code holds a lanthanide's 4f shell in the core, it uses pslibrary's PAW files with an added f projector. That projector was set by agreement with VASP, so a repeat in VASP isn't wholly independent.", "caveats": ["The potential feels no long-range field, and it sets where the ions near the interface end up, and so the interface's dipole. Melting eight pairs again in r²SCAN moved their mean barriers by up to 0.7 eV, and the standard errors leave that out.", "A stack has a gap if r²SCAN gives it over 0.3 eV at its one k-point. The others are averaged in, and the mean is unsound if they are the majority.", "The learned potential treated Er as Y. DFT has Er with its 4f shell in the core, so the edges leave out any 4f levels.", "By our own rule, a cell is partly crystallised if its cations' strongest Bragg peak is over half a perfect crystal's. Glassy ones have 0.15 to 0.4 of it, and some lie between.", "The hybrid's gaps of these glasses can miss those of real films by about 2 eV either way. Silica's is 9.9 eV against a measured 8.9 (Afanas'ev and Stesmans, 2000)."], "against_photoemission": "This very pair wasn't compared. In the check's Sc₂O₃ on Si, the insulator's conduction edge over the channel's valence edge is 0.33 eV below one group's measured value, and the barrier for holes is 0.51 eV above what follows from that group's gap of the insulator. This design may miss by another amount.", "this_stack": {"electron_barrier_ev": 1.793, "hole_barrier_ev": 3.048, "r2scan_gap_at_one_k_point_ev": 1.221}, "mean_of_all_stacks": {"electron_barrier_ev": 1.636, "hole_barrier_ev": 3.205, "percent_with_a_gap": 100.0}, "partly_crystallised": false, "strongest_bragg_peak_of_the_cations": 0.222, "mean_atom_of_the_channel_faces": {"bonds_to_insulator_anions": 2.0, "bonds_to_insulator_cations": 0.0, "bonds_along_the_face": 0.0, "share_with_under_four_bonds": 0.0}, "largest_force_left_ev_angstrom": 0.08, "quench_ps": 13.8, "structure_from_learned_potential": {"lattice_angstrom": [[10.88, 0.0, 0.0], [0.0, 10.88, 0.0], [0.0, 0.0, 31.314]], "sites_fractional": [["Si", 0.0278, 0.0041, 0.4389], ["Si", 0.2237, 0.2272, 0.4338], ["Si", 0.9941, 0.4669, 0.4379], ["Si", 0.2724, 0.772, 0.4274], ["Si", 0.4731, 0.9858, 0.4373], ["Si", 0.7804, 0.2646, 0.4348], ["Si", 0.5348, 0.5161, 0.4342], ["Si", 0.7375, 0.7362, 0.4361], ["Si", 0.1244, 0.3694, 0.3893], ["Si", 0.3748, 0.1272, 0.3918], ["Si", 0.1265, 0.877, 0.3881], ["Si", 0.3866, 0.6222, 0.3908], ["Si", 0.6358, 0.3713, 0.3915], ["Si", 0.8828, 0.1162, 0.394], ["Si", 0.6246, 0.8793, 0.3946], ["Si", 0.8859, 0.6239, 0.3961], ["Si", 0.9983, 0.2448, 0.3472], ["Si", 0.2526, 0.0036, 0.3465], ["Si", 0.9992, 0.7481, 0.3483], ["Si", 0.2526, 0.4997, 0.3485], ["Si", 0.5018, 0.252, 0.3488], ["Si", 0.751, 0.0002, 0.3496], ["Si", 0.5043, 0.7539, 0.3478], ["Si", 0.7562, 0.5041, 0.349], ["Si", 0.125, 0.125, 0.304], ["Si", 0.375, 0.375, 0.304], ["Si", 0.125, 0.625, 0.304], ["Si", 0.375, 0.875, 0.304], ["Si", 0.625, 0.125, 0.304], ["Si", 0.875, 0.375, 0.304], ["Si", 0.625, 0.625, 0.304], ["Si", 0.875, 0.875, 0.304], ["Si", 0.0, 0.0, 0.2606], ["Si", 0.25, 0.25, 0.2606], ["Si", 0.0, 0.5, 0.2606], ["Si", 0.25, 0.75, 0.2606], ["Si", 0.5, 0.0, 0.2606], ["Si", 0.75, 0.25, 0.2606], ["Si", 0.5, 0.5, 0.2606], ["Si", 0.75, 0.75, 0.2606], ["Si", 0.125, 0.375, 0.2171], ["Si", 0.375, 0.125, 0.2171], ["Si", 0.125, 0.875, 0.2171], ["Si", 0.375, 0.625, 0.2171], ["Si", 0.625, 0.375, 0.2171], ["Si", 0.875, 0.125, 0.2171], ["Si", 0.625, 0.875, 0.2171], ["Si", 0.875, 0.625, 0.2171], ["Si", 0.0, 0.25, 0.1737], ["Si", 0.25, 0.0, 0.1737], ["Si", 0.0, 0.75, 0.1737], ["Si", 0.25, 0.5, 0.1737], ["Si", 0.5, 0.25, 0.1737], ["Si", 0.75, 0.0, 0.1737], ["Si", 0.5, 0.75, 0.1737], ["Si", 0.75, 0.5, 0.1737], ["Si", 0.125, 0.125, 0.1303], ["Si", 0.375, 0.375, 0.1303], ["Si", 0.125, 0.625, 0.1303], ["Si", 0.375, 0.875, 0.1303], ["Si", 0.625, 0.125, 0.1303], ["Si", 0.875, 0.375, 0.1303], ["Si", 0.625, 0.625, 0.1303], ["Si", 0.875, 0.875, 0.1303], ["Si", 0.0032, 0.9972, 0.0838], ["Si", 0.2496, 0.2487, 0.0858], ["Si", 0.0004, 0.5023, 0.0872], ["Si", 0.2439, 0.7529, 0.0866], ["Si", 0.5024, 0.0024, 0.084], ["Si", 0.7491, 0.2464, 0.0859], ["Si", 0.4998, 0.5035, 0.0885], ["Si", 0.7446, 0.7532, 0.0861], ["Si", 0.1229, 0.3762, 0.0434], ["Si", 0.3764, 0.1299, 0.0398], ["Si", 0.1244, 0.8663, 0.0368], ["Si", 0.3731, 0.6281, 0.0466], ["Si", 0.6204, 0.3782, 0.0457], ["Si", 0.8737, 0.1208, 0.0404], ["Si", 0.6259, 0.875, 0.038], ["Si", 0.8696, 0.6247, 0.0451], ["Si", 0.9736, 0.2765, 0.0009], ["Si", 0.2759, 0.9792, 0.9971], ["Si", 0.9683, 0.7504, 0.9953], ["Si", 0.2677, 0.4889, 0.0032], ["Si", 0.4813, 0.2861, 0.9984], ["Si", 0.7756, 0.977, 0.9928], ["Si", 0.4723, 0.7634, 0.9993], ["Si", 0.763, 0.4819, 0.0028], ["O", 0.0842, 0.5112, 0.5733], ["Er", 0.1561, 0.4396, 0.6402], ["Sc", 0.1647, 0.0935, 0.6033], ["O", 0.2048, 0.7632, 0.7176], ["O", 0.8648, 0.3756, 0.9906], ["O", 0.2054, 0.9388, 0.6374], ["O", 0.2222, 0.0532, 0.8091], ["Sc", 0.3667, 0.3712, 0.8379], ["O", 0.0148, 0.6106, 0.6437], ["O", 0.0415, 0.2746, 0.7298], ["O", 0.7014, 0.9468, 0.6714], ["O", 0.68, 0.7369, 0.8777], ["O", 0.132, 0.7442, 0.8794], ["O", 0.1869, 0.4924, 0.7113], ["O", 0.2442, 0.2649, 0.8751], ["O", 0.2082, 0.25, 0.5654], ["Sc", 0.1725, 0.9357, 0.8593], ["Sc", 0.0657, 0.9576, 0.6815], ["O", 0.4476, 0.6677, 0.871], ["Er", 0.5132, 0.8466, 0.8973], ["O", 0.4725, 0.4747, 0.4785], ["Sc", 0.8046, 0.8748, 0.7201], ["Sc", 0.1781, 0.8639, 0.5214], ["O", 0.2301, 0.0355, 0.9523], ["O", 0.8648, 0.7629, 0.7806], ["O", 0.2367, 0.3183, 0.7869], ["O", 0.7308, 0.201, 0.4776], ["Er", 0.6428, 0.1075, 0.5255], ["O", 0.4302, 0.9371, 0.7203], ["Sc", 0.0847, 0.4346, 0.7662], ["O", 0.7216, 0.4534, 0.7953], ["O", 0.3706, 0.7618, 0.7851], ["O", 0.1786, 0.2283, 0.6563], ["O", 0.7136, 0.502, 0.6412], ["Sc", 0.7392, 0.8527, 0.8224], ["Sc", 0.7721, 0.6032, 0.758], ["O", 0.2675, 0.2801, 0.4801], ["O", 0.8786, 0.373, 0.4473], ["Sc", 0.9918, 0.2227, 0.6708], ["O", 0.7034, 0.4623, 0.5458], ["O", 0.5153, 0.6388, 0.5403], ["O", 0.0433, 0.8271, 0.5609], ["Sc", 0.6447, 0.1396, 0.8256], ["O", 0.2572, 0.5286, 0.8765], ["O", 0.7717, 0.9944, 0.5657], ["O", 0.9815, 0.3121, 0.8122], ["Sc", 0.2535, 0.9101, 0.7646], ["O", 0.376, 0.3936, 0.9826], ["O", 0.9706, 0.6698, 0.9508], ["Sc", 0.0492, 0.6566, 0.7041], ["O", 0.4861, 0.4501, 0.6135], ["O", 0.3386, 0.8812, 0.8683], ["O", 0.6887, 0.1933, 0.6507], ["O", 0.663, 0.9348, 0.7617], ["Sc", 0.5996, 0.6248, 0.6724], ["O", 0.2485, 0.0167, 0.5464], ["Er", 0.3464, 0.8139, 0.6684], ["O", 0.9896, 0.0723, 0.6284], ["O", 0.9455, 0.5465, 0.7441], ["Sc", 0.1668, 0.4032, 0.5297], ["O", 0.9034, 0.0628, 0.7067], ["Sc", 0.3108, 0.6058, 0.7491], ["Sc", 0.5843, 0.577, 0.8398], ["Sc", 0.5615, 0.3573, 0.7629], ["O", 0.3854, 0.8808, 0.983], ["O", 0.1341, 0.8349, 0.8065], ["O", 0.6357, 0.6995, 0.7958], ["Sc", 0.2824, 0.6961, 0.8397], ["O", 0.2203, 0.7236, 0.4731], ["O", 0.7141, 0.5225, 0.9558], ["Sc", 0.8401, 0.4055, 0.8414], ["O", 0.7443, 0.0239, 0.9455], ["O", 0.0059, 0.9339, 0.4844], ["O", 0.2584, 0.6332, 0.6337], ["O", 0.948, 0.5655, 0.8668], ["Sc", 0.1023, 0.5917, 0.9084], ["O", 0.4946, 0.0419, 0.4851], ["Sc", 0.3337, 0.1681, 0.5266], ["Sc", 0.531, 0.7937, 0.7524], ["Sc", 0.1206, 0.6849, 0.5939], ["O", 0.1717, 0.5883, 0.7942], ["O", 0.6849, 0.2026, 0.7609], ["O", 0.8763, 0.8656, 0.9842], ["Sc", 0.4066, 0.6199, 0.596], ["O", 0.6408, 0.6209, 0.4512], ["O", 0.2262, 0.5602, 0.9597], ["Er", 0.8667, 0.513, 0.6006], ["O", 0.8954, 0.8477, 0.8631], ["Er", 0.8841, 0.1736, 0.765], ["O", 0.5021, 0.2553, 0.8174], ["O", 0.7212, 0.4993, 0.8775], ["Er", 0.5869, 0.0765, 0.7122], ["O", 0.1783, 0.0329, 0.7235], ["O", 0.8285, 0.0591, 0.8176], ["O", 0.4458, 0.4946, 0.7945], ["Sc", 0.1419, 0.2053, 0.8273], ["O", 0.2754, 0.7283, 0.5537], ["O", 0.8203, 0.6939, 0.5627], ["Sc", 0.1631, 0.1765, 0.9227], ["O", 0.7463, 0.251, 0.8707], ["O", 0.1289, 0.1147, 0.4476], ["Er", 0.2581, 0.2161, 0.7237], ["Sc", 0.6017, 0.3611, 0.658], ["O", 0.6279, 0.9796, 0.8577], ["O", 0.3717, 0.8756, 0.4456], ["Sc", 0.5219, 0.4174, 0.5487], ["Sc", 0.6913, 0.6307, 0.5238], ["O", 0.0708, 0.4813, 0.4813], ["Sc", 0.3579, 0.6224, 0.5056], ["O", 0.9607, 0.8159, 0.6931], ["O", 0.4913, 0.4283, 0.8874], ["O", 0.0612, 0.0872, 0.8789], ["Sc", 0.8048, 0.6396, 0.9078], ["O", 0.4497, 0.672, 0.711], ["O", 0.3273, 0.4825, 0.5439], ["O", 0.0274, 0.2442, 0.9544], ["O", 0.5005, 0.2317, 0.5475], ["O", 0.5586, 0.255, 0.9562], ["Sc", 0.3935, 0.5538, 0.9193], ["Sc", 0.6447, 0.3596, 0.9135], ["Sc", 0.8756, 0.8552, 0.5365], ["O", 0.7718, 0.7843, 0.4843], ["O", 0.4957, 0.6971, 0.9534], ["O", 0.9673, 0.3628, 0.6349], ["O", 0.6057, 0.4632, 0.7119], ["O", 0.4633, 0.246, 0.7131], ["Sc", 0.9974, 0.7288, 0.8265], ["Er", 0.8576, 0.0393, 0.8865], ["O", 0.5008, 0.7319, 0.6312], ["Sc", 0.7893, 0.0481, 0.6313], ["O", 0.7024, 0.7175, 0.7128]]}, "structure_after_r2scan": {"lattice_angstrom": [[10.88, 0.0, 0.0], [0.0, 10.88, 0.0], [0.0, 0.0, 31.314]], "sites_fractional": [["Si", 0.0289, 0.0067, 0.4382], ["Si", 0.225, 0.2277, 0.4346], ["Si", 0.9945, 0.4693, 0.4373], ["Si", 0.2721, 0.7757, 0.4276], ["Si", 0.4756, 0.9857, 0.4366], ["Si", 0.7808, 0.2692, 0.4356], ["Si", 0.5352, 0.5195, 0.4343], ["Si", 0.7377, 0.7382, 0.4349], ["Si", 0.1249, 0.3695, 0.3898], ["Si", 0.3765, 0.1291, 0.3926], ["Si", 0.1266, 0.8784, 0.3878], ["Si", 0.3851, 0.6235, 0.3915], ["Si", 0.6354, 0.3733, 0.3921], ["Si", 0.8818, 0.1187, 0.3949], ["Si", 0.6246, 0.8794, 0.3938], ["Si", 0.8863, 0.6254, 0.396], ["Si", 0.9989, 0.245, 0.3474], ["Si", 0.2539, 0.0052, 0.3466], ["Si", 0.9998, 0.7487, 0.3479], ["Si", 0.2523, 0.4995, 0.3485], ["Si", 0.5027, 0.2529, 0.3487], ["Si", 0.7521, 0.0015, 0.3494], ["Si", 0.5035, 0.7534, 0.3475], ["Si", 0.7564, 0.5047, 0.3489], ["Si", 0.125, 0.125, 0.304], ["Si", 0.375, 0.375, 0.304], ["Si", 0.125, 0.625, 0.304], ["Si", 0.375, 0.875, 0.304], ["Si", 0.625, 0.125, 0.304], ["Si", 0.875, 0.375, 0.304], ["Si", 0.625, 0.625, 0.304], ["Si", 0.875, 0.875, 0.304], ["Si", 0.0, 0.0, 0.2606], ["Si", 0.25, 0.25, 0.2606], ["Si", 0.0, 0.5, 0.2606], ["Si", 0.25, 0.75, 0.2606], ["Si", 0.5, 0.0, 0.2606], ["Si", 0.75, 0.25, 0.2606], ["Si", 0.5, 0.5, 0.2606], ["Si", 0.75, 0.75, 0.2606], ["Si", 0.125, 0.375, 0.2171], ["Si", 0.375, 0.125, 0.2171], ["Si", 0.125, 0.875, 0.2171], ["Si", 0.375, 0.625, 0.2171], ["Si", 0.625, 0.375, 0.2171], ["Si", 0.875, 0.125, 0.2171], ["Si", 0.625, 0.875, 0.2171], ["Si", 0.875, 0.625, 0.2171], ["Si", 0.0, 0.25, 0.1737], ["Si", 0.25, 0.0, 0.1737], ["Si", 0.0, 0.75, 0.1737], ["Si", 0.25, 0.5, 0.1737], ["Si", 0.5, 0.25, 0.1737], ["Si", 0.75, 0.0, 0.1737], ["Si", 0.5, 0.75, 0.1737], ["Si", 0.75, 0.5, 0.1737], ["Si", 0.125, 0.125, 0.1303], ["Si", 0.375, 0.375, 0.1303], ["Si", 0.125, 0.625, 0.1303], ["Si", 0.375, 0.875, 0.1303], ["Si", 0.625, 0.125, 0.1303], ["Si", 0.875, 0.375, 0.1303], ["Si", 0.625, 0.625, 0.1303], ["Si", 0.875, 0.875, 0.1303], ["Si", 0.0026, 0.9963, 0.0839], ["Si", 0.2485, 0.2491, 0.0862], ["Si", 0.9983, 0.5034, 0.0877], ["Si", 0.2434, 0.7527, 0.0864], ["Si", 0.5008, 0.002, 0.0837], ["Si", 0.7486, 0.2463, 0.0862], ["Si", 0.4987, 0.5038, 0.0884], ["Si", 0.7429, 0.7547, 0.086], ["Si", 0.1203, 0.3767, 0.0445], ["Si", 0.3705, 0.1273, 0.0398], ["Si", 0.1198, 0.8629, 0.0365], ["Si", 0.3706, 0.6265, 0.0459], ["Si", 0.6163, 0.3745, 0.046], ["Si", 0.8726, 0.1198, 0.0409], ["Si", 0.623, 0.8748, 0.0369], ["Si", 0.8644, 0.6221, 0.0455], ["Si", 0.9721, 0.2772, 0.0026], ["Si", 0.2691, 0.9767, 0.9971], ["Si", 0.9613, 0.747, 0.9958], ["Si", 0.2622, 0.4874, 0.0034], ["Si", 0.4746, 0.2831, 0.9995], ["Si", 0.7752, 0.9785, 0.9931], ["Si", 0.4674, 0.7618, 0.9983], ["Si", 0.7578, 0.478, 0.0035], ["O", 0.0802, 0.5175, 0.5719], ["Er", 0.1423, 0.4443, 0.6394], ["Sc", 0.1525, 0.0978, 0.6062], ["O", 0.1637, 0.7917, 0.7125], ["O", 0.8627, 0.3751, 0.9915], ["O", 0.1991, 0.9495, 0.6405], ["O", 0.2079, 0.045, 0.8123], ["Sc", 0.3494, 0.3618, 0.8369], ["O", 0.0106, 0.6183, 0.6416], ["O", 0.0035, 0.282, 0.7254], ["O", 0.6721, 0.9727, 0.6738], ["O", 0.6676, 0.7317, 0.8778], ["O", 0.1126, 0.737, 0.8785], ["O", 0.174, 0.4825, 0.7107], ["O", 0.2269, 0.2605, 0.8733], ["O", 0.2042, 0.2595, 0.5673], ["Sc", 0.1548, 0.9287, 0.8605], ["Sc", 0.0522, 0.9532, 0.685], ["O", 0.4344, 0.6609, 0.8689], ["Er", 0.4967, 0.836, 0.8956], ["O", 0.4753, 0.4787, 0.4794], ["Sc", 0.7809, 0.8827, 0.7194], ["Sc", 0.1773, 0.8719, 0.5212], ["O", 0.2217, 0.031, 0.9519], ["O", 0.8435, 0.7657, 0.7803], ["O", 0.2111, 0.3138, 0.7856], ["O", 0.7301, 0.2098, 0.4791], ["Er", 0.6403, 0.1124, 0.5246], ["O", 0.4038, 0.9249, 0.7221], ["Sc", 0.0596, 0.433, 0.7642], ["O", 0.7037, 0.4576, 0.7949], ["O", 0.3457, 0.7499, 0.7831], ["O", 0.1568, 0.2361, 0.6548], ["O", 0.7257, 0.528, 0.6431], ["Sc", 0.7198, 0.8505, 0.823], ["Sc", 0.7534, 0.6084, 0.7576], ["O", 0.2658, 0.2816, 0.4815], ["O", 0.8795, 0.3767, 0.4489], ["Sc", 0.954, 0.2345, 0.6656], ["O", 0.7031, 0.4741, 0.5474], ["O", 0.5124, 0.6509, 0.5388], ["O", 0.0423, 0.835, 0.5607], ["Sc", 0.6287, 0.1336, 0.8254], ["O", 0.2424, 0.5252, 0.8757], ["O", 0.7668, 0.9991, 0.5647], ["O", 0.9602, 0.3061, 0.8102], ["Sc", 0.2328, 0.9114, 0.7643], ["O", 0.3708, 0.3913, 0.9837], ["O", 0.9607, 0.6659, 0.9509], ["Sc", 0.024, 0.6669, 0.7024], ["O", 0.5004, 0.4656, 0.6118], ["O", 0.3204, 0.8682, 0.8686], ["O", 0.7508, 0.2195, 0.6454], ["O", 0.6328, 0.9336, 0.7644], ["Sc", 0.577, 0.622, 0.6716], ["O", 0.2434, 0.0238, 0.5489], ["Er", 0.3249, 0.8082, 0.6688], ["O", 0.9762, 0.0695, 0.6307], ["O", 0.9272, 0.5541, 0.7438], ["Sc", 0.1653, 0.4089, 0.5293], ["O", 0.8887, 0.0458, 0.7117], ["Sc", 0.3011, 0.5805, 0.7515], ["Sc", 0.5714, 0.5672, 0.8389], ["Sc", 0.5389, 0.3447, 0.759], ["O", 0.38, 0.8799, 0.9832], ["O", 0.1168, 0.8302, 0.8065], ["O", 0.6154, 0.6971, 0.7967], ["Sc", 0.2645, 0.6917, 0.839], ["O", 0.2178, 0.7305, 0.4736], ["O", 0.7061, 0.5169, 0.9564], ["Sc", 0.8227, 0.4023, 0.8402], ["O", 0.7506, 0.0307, 0.9459], ["O", 0.0057, 0.9382, 0.4842], ["O", 0.2529, 0.6333, 0.6328], ["O", 0.9309, 0.5608, 0.8665], ["Sc", 0.0871, 0.5846, 0.9081], ["O", 0.5039, 0.0388, 0.4843], ["Sc", 0.3282, 0.1757, 0.5304], ["Sc", 0.5076, 0.7837, 0.7524], ["Sc", 0.1182, 0.6889, 0.592], ["O", 0.1543, 0.5815, 0.7928], ["O", 0.6651, 0.1983, 0.7595], ["O", 0.8724, 0.8639, 0.9845], ["Sc", 0.4025, 0.6277, 0.594], ["O", 0.6416, 0.6236, 0.4512], ["O", 0.2172, 0.5538, 0.959], ["Er", 0.8671, 0.5297, 0.5974], ["O", 0.8809, 0.8512, 0.8619], ["Er", 0.8621, 0.172, 0.7629], ["O", 0.4861, 0.2504, 0.8168], ["O", 0.7053, 0.4931, 0.8779], ["Er", 0.5497, 0.0638, 0.719], ["O", 0.1554, 0.0454, 0.7273], ["O", 0.8089, 0.059, 0.8161], ["O", 0.4265, 0.4849, 0.7914], ["Sc", 0.1222, 0.1983, 0.8263], ["O", 0.274, 0.7337, 0.5535], ["O", 0.8209, 0.7036, 0.5609], ["Sc", 0.1528, 0.1718, 0.9223], ["O", 0.7301, 0.247, 0.8695], ["O", 0.1311, 0.115, 0.4487], ["Er", 0.2272, 0.2254, 0.7208], ["Sc", 0.6364, 0.3755, 0.6497], ["O", 0.612, 0.9748, 0.8592], ["O", 0.3719, 0.8782, 0.4462], ["Sc", 0.522, 0.424, 0.5467], ["Sc", 0.6885, 0.6408, 0.5229], ["O", 0.0729, 0.4881, 0.4804], ["Sc", 0.3567, 0.6279, 0.504], ["O", 0.9252, 0.8149, 0.6888], ["O", 0.4762, 0.4222, 0.8857], ["O", 0.0441, 0.0836, 0.8797], ["Sc", 0.7896, 0.6323, 0.9087], ["O", 0.424, 0.6615, 0.7103], ["O", 0.3272, 0.4889, 0.5439], ["O", 0.0291, 0.2493, 0.956], ["O", 0.5017, 0.2367, 0.5482], ["O", 0.5478, 0.25, 0.9564], ["Sc", 0.3797, 0.5493, 0.918], ["Sc", 0.6301, 0.3527, 0.9129], ["Sc", 0.8758, 0.8634, 0.5343], ["O", 0.7717, 0.7894, 0.4829], ["O", 0.4848, 0.6965, 0.9515], ["O", 0.9592, 0.3777, 0.6305], ["O", 0.5897, 0.4463, 0.7059], ["O", 0.43, 0.2287, 0.7209], ["Sc", 0.9789, 0.727, 0.8262], ["Er", 0.8446, 0.0389, 0.8846], ["O", 0.4866, 0.7395, 0.6327], ["Sc", 0.7838, 0.0445, 0.6299], ["O", 0.6713, 0.7207, 0.7137]]}, "definitions": "The barrier for holes is the channel's valence edge less the insulator's, and that for electrons is the insulator's conduction edge less the channel's. By our own rule, the glass's valence edge passes over one filled level for every 20 anions, which in oxides usually puts it 0.2 to 0.7 eV under the highest, and with nitrogen can put it further. Its conduction edge passes over up to as many empty levels that are spread over fewer than ten atoms.", "run_times": ["r²SCAN and HSE06 on the channel's crystal in our DFT code (8 atoms): 26 s on 16 vCPUs (Intel Xeon).", "melt, quench and vibrations of the glass with PET-MAD, 6 runs (100 atoms): 1,855 to 2,934 s each on 4 vCPUs (AMD EPYC).", "r²SCAN relaxation of the glass in our DFT code, 6 runs (100 atoms): 151 to 517 s each on 16 vCPUs (AMD EPYC, Intel Xeon).", "levels of the glass in our DFT code, once with HSE06 and twice with dielectric-dependent PBE0, 6 runs (100 atoms): 275 to 512 s each on 16 vCPUs (AMD EPYC, Intel Xeon).", "melt and quench of the insulator on the channel with PET-MAD, 10 runs (219 atoms): 713 to 1,562 s each on 16 vCPUs (AMD EPYC, Intel Xeon).", "r²SCAN relaxation of the stack in our DFT code, 10 runs (219 atoms): 120 to 293 s each on 16 vCPUs (AMD EPYC, Intel Xeon)."]}